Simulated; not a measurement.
{"formula": "C16H10N2O3", "space_group": "P-1", "property": "relaxed structure and formation energy", "method": {"name": "r²SCAN+rVV10", "program": "dft", "known_error": "On molecular and organic crystals with hydrogen in our tests, none with a Hubbard U, it put 14 formation energies 0.1 eV per atom below their measured enthalpies, and made volumes 5% too small, on average. Its competing phases and elements may have used any of our builds. Put on one zero, their energies agreed within 0.13 meV per atom in nine of ten, but about one magnetic run in fifty ended in another state."}, "notes": ["The hull is built from a list of measured and predicted phases of these elements, in the same method. Most of those were relaxed by a learned potential and then loosely by DFT, which in a few left the potential's cell as it was.", "The formation energy leaves out zero-point energy, which matters with so much hydrogen.", "The cohesive energy is relative to free atoms, and not to free molecules.", "An organic compound can lie far above the hull and still keep, since its bonds change only over high barriers.", "The groups are judged by their atoms' distances, and leave out bonds to metals.", "A label such as C1 counts that element's sites, in the structure's order.", "The formation energy is relative to graphite, H₂ molecules, O₂ molecules and N₂ molecules.", "Our list of phases has no other structure of this formula, so none was compared.", "In a crystal of molecules, the gap in r²SCAN+rVV10 was typically 35 to 45% narrower than by G₀W₀ in our tests."], "values": {"formation_energy_eV_per_atom": -0.135, "energy_above_hull_meV_per_atom": 252, "cohesive_energy_eV_per_atom": 5.45, "band_gap_eV": 3.25, "gap_is_direct": true, "least_direct_gap_eV": 3.25, "density_g_per_cm3": 1.55, "volume_Å3_per_atom": 9.61, "magnetic_order": "none", "covalent_groups_of_non_metals_per_formula_unit": {"C16H10N2O3": 1}, "dimensions_of_bonding": 0, "is_polar": false, "nearest_neighbours_Å": {"C–H": 1.08, "C–O": 1.21, "C–N": 1.29, "N–N": 1.36, "C–C": 1.38}, "neighbours": {"C1": "1 H at 1.09 Å, 1 N at 1.29 Å and 1 C at 1.43 Å (N–C–C 124°)", "C2, C3, C5, C6, C7, C8, C12 and C14": "1 H at 1.08 Å and 2 C at 1.38 to 1.40 Å (C–C–C 117 to 121°)", "C4, C9, C10 and C13": "3 C at 1.38 to 1.50 Å", "C11": "2 O at 1.21 and 1.37 Å and 1 C at 1.47 Å", "C15": "1 H at 1.09 Å, 1 O at 1.43 Å, 1 N at 1.45 Å and 1 C at 1.50 Å", "C16": "1 O at 1.23 Å, 1 N at 1.39 Å and 1 C at 1.46 Å", "H1, H2, H3, H4, H5, H6, H7, H8, H9 and H10": "1 C at 1.08 to 1.09 Å", "O1 and O3": "1 C at 1.21 to 1.23 Å", "O2": "2 C at 1.37 and 1.43 Å (111° apart)", "N1": "1 C at 1.29 Å and 1 N at 1.36 Å (C–N–N 118°)", "N2": "1 N at 1.36 Å and 2 C at 1.39 and 1.45 Å"}, "lowest_mixture_of_other_formulas": [{"formula": "C", "share_of_atoms": 0.5}, {"formula": "(NH4)2CO3·H2O", "space_group": "Pnma", "share_of_atoms": 0.274, "formation_energy_eV_per_atom": -0.855, "structure_is_from": "OQMD"}, {"formula": "NH3·H2O", "space_group": "Pbca", "share_of_atoms": 0.226, "formation_energy_eV_per_atom": -0.675}], "energy_above_that_mixture_meV_per_atom": 252}, "structure": {"cell": {"a": 7.118, "b": 7.901, "c": 10.727, "alpha": 82.21, "beta": 85.64, "gamma": 89.6}, "sites": [["C", "2i", 0.0059, 0.1666, 0.0708], ["C", "2i", 0.0303, 0.6349, 0.1258], ["C", "2i", 0.0526, 0.4765, 0.7751], ["C", "2i", 0.0832, 0.2778, 0.963], ["C", "2i", 0.1873, 0.112, 0.6108], ["C", "2i", 0.1991, 0.9502, 0.5737], ["C", "2i", 0.2442, 0.2564, 0.5266], ["C", "2i", 0.248, 0.5031, 0.7635], ["C", "2i", 0.2717, 0.9383, 0.4513], ["C", "2i", 0.2798, 0.3013, 0.9488], ["C", "2i", 0.2937, 0.7897, 0.3832], ["C", "2i", 0.316, 0.2433, 0.4039], ["C", "2i", 0.3292, 0.0816, 0.3686], ["C", "2i", 0.3616, 0.4155, 0.849], ["C", "2i", 0.3952, 0.0265, 0.2446], ["C", "2i", 0.3968, 0.2064, 0.0397], ["H", "2i", 0.0336, 0.4578, 0.2953], ["H", "2i", 0.1454, 0.8531, 0.9148], ["H", "2i", 0.1274, 0.1267, 0.7047], ["H", "2i", 0.1811, 0.6577, 0.1149], ["H", "2i", 0.1478, 0.8386, 0.6369], ["H", "2i", 0.23, 0.3818, 0.5554], ["H", "2i", 0.3107, 0.5901, 0.6846], ["H", "2i", 0.3562, 0.3576, 0.34], ["H", "2i", 0.4553, 0.9501, 0.7818], ["H", "2i", 0.5131, 0.4315, 0.84], ["O", "2i", 0.2616, 0.6405, 0.4178], ["O", "2i", 0.3628, 0.8455, 0.2619], ["O", "2i", 0.4301, 0.7891, 0.9674], ["N", "2i", 0.1055, 0.0891, 0.157], ["N", "2i", 0.2955, 0.1096, 0.1407]], "relaxed_in": "r²SCAN+rVV10", "before_relaxation": {"source": "a measured one from the Crystallography Open Database", "space_group": "P-1", "cell": {"a": 7.236, "b": 8.037, "c": 11.169, "alpha": 80.05, "beta": 86.09, "gamma": 88.66}, "sites": [["C", "2i", 0.0075, 0.1713, 0.0756], ["C", "2i", 0.0268, 0.6416, 0.1241], ["C", "2i", 0.0541, 0.4597, 0.7765], ["C", "2i", 0.083, 0.2749, 0.9669], ["C", "2i", 0.1921, 0.1041, 0.6015], ["C", "2i", 0.2032, 0.9478, 0.5673], ["C", "2i", 0.2448, 0.2473, 0.52], ["C", "2i", 0.2446, 0.4812, 0.7643], ["C", "2i", 0.2703, 0.9388, 0.4495], ["C", "2i", 0.2747, 0.2948, 0.9533], ["C", "2i", 0.2933, 0.7941, 0.3862], ["C", "2i", 0.3119, 0.2382, 0.4024], ["C", "2i", 0.3244, 0.0812, 0.3687], ["C", "2i", 0.3557, 0.3996, 0.8514], ["C", "2i", 0.3895, 0.0307, 0.25], ["C", "2i", 0.3898, 0.2053, 0.0472], ["H", "2i", 0.0191, 0.485, 0.2838], ["H", "2i", 0.1202, 0.8429, 0.9162], ["H", "2i", 0.1486, 0.1137, 0.6803], ["H", "2i", 0.1546, 0.6552, 0.1167], ["H", "2i", 0.1668, 0.8511, 0.6215], ["H", "2i", 0.235, 0.352, 0.5448], ["H", "2i", 0.2976, 0.5517, 0.6964], ["H", "2i", 0.3473, 0.3348, 0.3479], ["H", "2i", 0.4776, 0.9473, 0.7655], ["H", "2i", 0.4833, 0.4139, 0.8426], ["O", "2i", 0.2634, 0.6471, 0.4211], ["O", "2i", 0.3597, 0.8513, 0.2687], ["O", "2i", 0.441, 0.7908, 0.9581], ["N", "2i", 0.1025, 0.0961, 0.1629], ["N", "2i", 0.292, 0.1148, 0.147]]}}, "measured": ["Measured at an unlisted temperature: a = 7.236 Å, b = 8.037 Å, c = 11.169 Å, α = 80.05°, β = 86.09° and γ = 88.66° (Zhang et al., Acta Crystallographica E, 2009; COD 2221788). The relaxed volume is 6.6% smaller. In the measured cell, the relaxed fractional coordinates put every atom but H within 0.18 Å of its measured place, and every H within 0.34 Å. A measured place of H is often rough, above all where it was found with X-rays, which hardly see H and put it too near the atom that it is bonded to."], "notes_on_the_results": {"notes": ["DFT reaches this structure both by itself and after a learned potential has taken the relaxation's first steps. No distortion of lower symmetry was looked for, except any that an order of spins or orbitals brings, so the crystal may be unstable against one.", "Its volume ends 7% smaller than in the measured structure from which it began. The calculation leaves out thermal and zero-point expansion.", "The strongest bonds, judged by their lengths, form separate C₁₆H₁₀O₃N₂ groups, and the shortest contact between those is H–O at 2.18 Å. Between atoms other than H it is C–O at 3.10 Å.", "No moments survive from a start with parallel spins.", "The band gap is direct, at the zone-boundary point k = (0, 0.5, 0). Here k is in the reciprocal axes of the conventional cell."]}, "run_times": {"relaxation_and_ground_state": ["The learned potential PET-MAD, first guess at the structure, which DFT may not use (62 atoms): 37 s on 4 vCPUs (Intel Xeon).", "r²SCAN+rVV10 single point, 2 runs (62 atoms, 18 k-points, spin-polarised): 9 to 13 s each on 16 vCPUs (AMD EPYC).", "r²SCAN+rVV10 relaxation, 5 runs (62 atoms): from 6 s (18 k-points, 2 steps) to 28 s (12 k-points, 9 steps) on 16 vCPUs (AMD EPYC), summing to 1.7 min.", "r²SCAN+rVV10 single point with band energies, 3 runs (62 atoms, 18 k-points): from 13 s (bands at 30 k-points) to 18 s (bands at 80 k-points) on 16 vCPUs (AMD EPYC), summing to 45 s.", "Together these used 48 vCPU-minutes."]}}